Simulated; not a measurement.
{"formula": "Sr2Au7Ga12", "space_group": "P-3", "property": "orbital make-up of the electronic states", "method": {"name": "r²SCAN, with Löwdin's projections of the states", "program": "our DFT code", "known_error": "In our tests on 61 crystals, our DFT code and VASP agreed within 0.05 eV on a centre and 1 point on a share nine times in ten, but another choice of orbitals often changes a share by 10 to 60% of itself, and typically moves a centre by 0.1 eV, or by 0.3 for an early metal's d and 0.7 for a metal's p."}, "notes": ["Our DFT code projects the states on free atoms' orbitals, made orthogonal by Löwdin's method, and our own script averages over energy, so counts and shares are approximate.", "A shell's centre is the mean energy of the middle 80% of its filled states, over all its element's atoms, and its marks are the means around their 10% and 90% points. Its count includes its share of the bonds, so a formally empty shell has one too.", "Energies are from the Fermi level, and states are counted down to −12 eV, or −17 for Ga 4s and Ga 4p. A shell may have gaps between its marks, so its centre is a mean and needn't be a level. Weight in a distant band can pull a mark far out, and the centre too.", "Densities of states are of both spins, and are converged to about 5%, except beside narrow peaks and in dips. Those at the Fermi level are averaged over about 0.1 eV, so beside a steep edge they take in its tail.", "The rest of the states lies in shells that aren't named, such as most elements' outer s, or in no orbital, as between the atoms. Most metals' empty p shells aren't projected on, so their neighbours' counts and shares take in part of that weight.", "The empty d shell of Sr is projected on for the shares, and not for the counts.", "The d shell of Sr is wide enough to take in part of the neighbours' states, so its weight at the Fermi level can be too high.", "These states are calculated without spin–orbit coupling, which would split Au 5d."], "values": {"filled_shells": {"Au 5d": {"electrons_per_atom": 9.5, "centre_eV": -5.41, "lower_mark_eV": -6.6, "upper_mark_eV": -4.0}, "Ga 4s": {"electrons_per_atom": 1.3, "centre_eV": -6.12, "lower_mark_eV": -9.7, "upper_mark_eV": -1.3}, "Ga 4p": {"electrons_per_atom": 2.2, "centre_eV": -3.77, "lower_mark_eV": -8.3, "upper_mark_eV": -0.5}}, "states_at_the_fermi_level_per_eV_per_atom": 0.33, "mean_states_per_eV_per_atom_in_ranges_from_the_fermi_level": {"−1.5 to 0 eV": 0.36, "−0.3 to 0 eV": 0.35, "0 to 0.3 eV": 0.32, "0 to 1.5 eV": 0.31}, "shares_at_the_fermi_level_percent": {"Ga 4p": 58, "Ga 4s": 16, "Sr 4d": 9, "Au 5d": 8, "the rest": 9}, "states_at_the_fermi_level_per_eV_per_atom_of_its_element": {"Sr 4d": 0.3, "Au 5d": 0.084, "Ga 4s": 0.092, "Ga 4p": 0.34}}, "structure": {"cell": {"a": 10.496, "c": 4.304}, "sites": [["Sr", "2d", "1/3", "2/3", 0.2388], ["Au", "1a", 0, 0, 0], ["Au", "6g", 0.106, 0.4055, 0.7244], ["Ga", "6g", 0.0617, 0.6279, 0.7637], ["Ga", "6g", 0.1264, 0.8626, 0.2386]], "relaxed_in": "r²SCAN", "starting_structure": "a calculated one from the Alexandria database"}, "ground_state": {"method": "r²SCAN", "program": "our DFT code", "energy_above_hull_meV_per_atom": 45, "magnetic_order": "none"}, "notes_on_the_results": {"notes": ["Within 1.5 eV of the Fermi level the density of states, per eV and atom and averaged over about 0.1 eV, is highest (0.41) at −0.45 eV. Within 1.5 eV of the Fermi level it is lowest (0.23) at +0.95 eV."]}, "run_times": {"this_property": ["Our DFT code, r²SCAN single point with density of states, 2 runs (21 atoms, 128 k-points, 960-point k-mesh for the density of states): 1.9 to 2.0 min each on 16 vCPUs (Intel Xeon).", "Of these, the runs added for the analysis of the shells (methods run: r²SCAN) used 32 vCPU-minutes.", "Of these, the runs added for the analysis of the Fermi level (methods run: r²SCAN) used 30 vCPU-minutes.", "A calculation may also rest on runs that weren't added for it."]}}